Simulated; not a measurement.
{"formula": "MnPt5Zn4", "space_group": "P4/mmm", "property": "magnetic ground state among collinear orders", "method": {"name": "r²SCAN", "program": "dft", "known_error": "On metals of V to Ni other than oxides and halides in our tests, it told rightly whether a magnet has a net moment or is an antiferromagnet in 82 of 96, made strong magnets' net moments 14% too large on average, and gave moments to 13 of 22 that have no magnetic order. Its competing phases and elements may have used any of our builds. Put on one zero, their energies agreed within 0.13 meV per atom in nine of ten, but about one magnetic run in fifty ended in another state."}, "notes": ["The moments are spins alone, and a site's is that within a sphere whose radius is about 0.4 of its atom's shortest bond.", "The values with spin–orbit coupling rest on a further run, with no atom moved and the spins started along c. All the others leave it out.", "Plain r²SCAN's moments in the antiferromagnetic metals that we tested were about right where the measured ones are large, but 1 to 2 μB too high where those are about 2 μB or less. Plain r²SCAN also gives moments, small or large, to many metals that have no magnetic order."], "caution": "Some of these results are doubtful; see the notes after them.", "structure": {"cell": {"a": 2.852, "c": 17.546}, "sites": [["Mn", "1a", 0, 0, 0], ["Pt", "1d", 0.5, 0.5, 0.5], ["Pt", "2h", 0.5, 0.5, 0.1037], ["Pt", "2h", 0.5, 0.5, 0.3016], ["Zn", "2g", 0, 0, 0.2029], ["Zn", "2g", 0, 0, 0.4008]], "relaxed_in": "r²SCAN", "starting_structure": "a calculated one from the Alexandria database"}, "values": {"magnetic_order": "antiferromagnetic", "kind_of_order_is_decided_in_this_method": true, "net_moment_μB_per_formula_unit": 0.0, "site_moments_μB": {"Mn": [4.04, -4.04]}, "with_spin_orbit": {"sizes_of_spin_moments_μB": {"Mn": 4.03}}, "without_it_on_the_same_k_points": {"sizes_of_spin_moments_μB": {"Mn": 4.04}}, "list_of_orders": [{"order": "the ground state's order (spins opposed in all of the Mn–Mn pairs at 2.87 Å, none at 4.06 Å and all at 17.40 Å)", "energy_meV_per_magnetic_atom": -143}, {"order": "spins opposed in all of the Mn–Mn pairs at 2.87 Å, none at 4.06 Å and none at 17.40 Å", "energy_meV_per_magnetic_atom": -119}, {"order": "spins opposed in half of the Mn–Mn pairs at 2.87 Å, half at 4.06 Å and none at 17.40 Å", "energy_meV_per_magnetic_atom": -52}, {"order": "spins opposed in half of the Mn–Mn pairs at 2.87 Å, all at 4.06 Å and none at 17.40 Å", "energy_meV_per_magnetic_atom": -26}, {"order": "parallel spins", "energy_meV_per_magnetic_atom": 0}]}, "ground_state": {"method": "r²SCAN", "program": "dft", "energy_above_hull_meV_per_atom": 1}, "notes_on_the_results": {"notes": ["By their coarse meshes of k-points, the list's energies can be several meV off.", "Spins are opposed in all of the Mn–Mn pairs at 2.85 Å and in none at 4.03 Å. The spins form alternating (111) layers, 2.0 Å apart.", "This is the lowest state found from eight collinear starts. The list's distances and energies, per Mn, are from rougher runs with fewer k-points, on the structure relaxed from parallel spins. With the two compared states relaxed and with the full k-points, this state lies 141 meV per Mn below parallel spins. The list leaves out further states, from −23 up."]}}